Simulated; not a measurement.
{"formula": "Sr2MgSb2", "space_group": "Cmc2_1", "property": "point defect", "of": {"defect": "Sr on Mg's site"}, "method": {"name": "DD-RSH-CAM supercell at one k-point, with the atoms held where r²SCAN+rVV10 left them after a search in PBEsol, and corrected for its size", "program": "VASP 6.6.1, with our DFT code for the band gap and the permittivities, and pydefect 0.10.1 for the correction"}, "notes": ["Charges from +2 to −2 were calculated, in a supercell of 50 atoms whose images lie 12.2 Å apart. There, at one mean-value k-point, away from Γ, VASP relaxed 15 defect structures with PBEsol, and then, with r²SCAN+rVV10, the best at each charge that the defect held. A relaxation stops, often at its first step in the second functional, once it is predicted to gain under 4 meV more in the first or 8 meV in the second, and that gain is counted. One that runs out of steps may have up to 50 meV left. The size correction (after Kumagai and Oba) uses a static permittivity of 13.9 to 14.4 by axis.", "An electron that might trap itself beside it wasn't sought. Only the nearest neighbours are listed, so longer bonds may be left out.", "The remaining notes are on the crystal's structure and ground state.", "Without spin–orbit coupling, a narrow gap in r²SCAN+rVV10 of a compound of Sb, Te, Hg or Tl can be too wide as well as too narrow.", "With spin–orbit coupling a gap in r²SCAN+rVV10 is usually too narrow, so it needn't be nearer the real one than the gap without."], "structure": {"cell": {"a": 4.766, "b": 17.834, "c": 7.938}, "sites": [["Sr", "4a", 0, 0.0293, 0], ["Sr", "4a", 0, 0.2027, 0.3264], ["Mg", "4a", 0, 0.4051, 0.1545], ["Sb", "4a", 0, 0.1713, 0.7423], ["Sb", "4a", 0, 0.4364, 0.7891]], "relaxed_in": "r²SCAN+rVV10", "starting_structure": "a calculated one, made by putting other elements into a structure from the Materials Project or the Crystallography Open Database and relaxing it with the learned potential PET-OMat"}, "values": {"host_band_gap_eV": 1.48, "stable_charges": [0], "transition_levels": []}, "ground_state": {"method": "r²SCAN+rVV10", "program": "our DFT code", "energy_above_hull_meV_per_atom": 0, "magnetic_order": "none"}, "notes_on_the_results": {"notes": ["VASP then ran DD-RSH-CAM on one of the defect's structures and on the perfect cell, with the atoms held. Those are the states that were stable in r²SCAN or might become so, and the hybrid hasn't tested any other charge. The valence-band top is the perfect cell's highest level, moved by r²SCAN's step from its k-point to the true top, and the gap of 1.5 eV is DD-RSH-CAM's by our DFT code. These values leave out spin–orbit coupling, which narrows the ground state's gap by 0.16 eV. DD-RSH-CAM's share of exact exchange falls from 100% at short range to 12% at long range, which is the inverse of the crystal's electronic permittivity, and is half way between at 0.4 Å.", "The defect is neutral at every Fermi level, with no level found in the gap. No positive state was found to be stable in the gap. No negative state was found to be stable in the gap.", "Counting from the valence-band top, the study from r²SCAN+rVV10's energies, in HSE06's gap of 1.4 eV, has no level in the gap.", "At a charge of 0, it has 4 Sb at 3.06 to 3.21 Å and 2 Sr at 3.65 Å, where Mg had 4 Sb at 2.83 to 3.02 Å and 2 Sr at 3.48 Å."], "on_the_method": {"known_error": "This sort of defect wasn't checked systematically, but donors' levels deeper than 0.1 eV were 0.4 eV from measured ones on average, and anion vacancies' 0.2 eV."}}, "run_times": {"this_property": ["Our DFT code, r²SCAN DFPT permittivity and Born charges with their ground state (10 atoms, 80 k-points, 270-point k-mesh for the density and further k-points of its own for the field's response): 58 s on 16 vCPUs (AMD EPYC).", "Our DFT code, RPA@r²SCAN dielectric matrix at one q-point with its ground state (10 atoms, 3 k-points, 1,407 empty bands, 150 eV screening cutoff): 79 s on 16 vCPUs (Intel Xeon).", "Our DFT code, DD-RSH-CAM single point (10 atoms, 48 k-points): 3.2 min on 16 vCPUs (Intel Xeon).", "Our DFT code, DD-RSH-CAM's screened stand-in single point with band energies (10 atoms, 48 k-points, bands at 2 k-points): 94 s on 16 vCPUs (Intel Xeon).", "Our DFT code, r²SCAN single point, 2 runs (10 atoms): 13 s (36 k-points) and 25 s (144 k-points) on 4 vCPUs (AMD EPYC).", "Our DFT code, r²SCAN single point with band energies, 3 runs (10 atoms, 36 k-points): from 17 s (bands at 11 k-points) to 43 s (bands at 62 k-points) on 4 vCPUs (AMD EPYC), summing to 80 s.", "Our DFT code, HSE06 single point with band energies (10 atoms, 48 k-points, bands at 2 k-points): 97 s on 16 vCPUs (Intel Xeon).", "Our DFT code, r²SCAN single point with band energies (10 atoms, 72 k-points, bands at 4 k-points): 14 s on 4 vCPUs (Intel Xeon).", "Our DFT code, r²SCAN DFPT Γ-point phonons, permittivity and Born charges with their ground state (10 atoms, 80 k-points, 270-point k-mesh for the density and further k-points of its own for the field's response): 3.3 min on 16 vCPUs (Intel Xeon).", "pydefect, finite-size charge corrections, 12 runs: 2 to 4 s each on 4 vCPUs, summing to 33 s.", "Its runs, timed or not, include those on the perfect crystal, and the semilocal search for the defect's structures."]}}